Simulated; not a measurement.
{"formula": "ZnIn2O4", "space_group": "Fd-3m", "property": "orbital make-up of the electronic states", "method": {"name": "r²SCAN, with Löwdin's projections of the states", "program": "our DFT code", "known_error": "In our tests on 61 crystals, our DFT code and VASP agreed within 0.05 eV on a centre and 1 point on a share nine times in ten, but another choice of orbitals often changes a share by 10 to 60% of itself, and typically moves a centre by 0.1 eV, or by 0.3 for an early metal's d and 0.7 for a metal's p."}, "notes": ["Our DFT code projects the states on free atoms' orbitals, made orthogonal by Löwdin's method, and our own script averages over energy, so counts and shares are approximate.", "A shell's centre is the mean energy of the middle 80% of its filled states, over all its element's atoms, and its marks are the means around their 10% and 90% points. Its count includes its share of the bonds, so a formally empty shell has one too.", "What a shell has below the lowest energy that is counted, as in the 2s bands of N, O and F, is left out, so its count can be short.", "In our tests against measurement (in arXiv:1505.05245 and arXiv:2007.11150), r²SCAN put the d states of Zn and Cd 1.6 to 3.2 eV too high.", "Energies are from the valence-band top, and states are counted down to −12 eV, or −17 for Zn 3d and In 5s. A shell may have gaps between its marks, so its centre is a mean and needn't be a level. Weight in a distant band can pull a mark far out, and the centre too.", "The shares of the highest filled and the lowest empty state are means over any states that are degenerate with them. Those within 0.3 eV can differ, since a flatter band nearby can outweigh that state.", "These states are calculated without spin–orbit coupling, which would split In 5p.", "The remaining notes are on the crystal's structure and ground state.", "The gap of an oxide of Zn, Cd, In or tetravalent Sn in r²SCAN is often half the real one."], "caution": "Some of these results are doubtful; see the notes after them.", "values": {"filled_shells": {"Zn 3d": {"electrons_per_atom": 9.9, "centre_eV": -4.01, "lower_mark_eV": -4.9, "upper_mark_eV": -2.0}, "In 5s": {"electrons_per_atom": 0.5, "centre_eV": -4.35, "lower_mark_eV": -5.3, "upper_mark_eV": -2.5}, "In 5p": {"electrons_per_atom": 0.7, "centre_eV": -2.8, "lower_mark_eV": -5.0, "upper_mark_eV": -1.1}, "O 2p": {"electrons_per_atom": 5.0, "centre_eV": -1.97, "lower_mark_eV": -4.7, "upper_mark_eV": -0.3}}, "shares_within_0.3_eV_of_the_valence_band_top_percent": {"O 2p": 91, "Zn 3d": 5, "the rest": 4}, "shares_within_0.3_eV_of_the_conduction_band_bottom_percent": {"In 5s": 36, "O 2p": 7, "In 5p": 2, "the rest": 54}, "shares_of_the_highest_filled_state_percent": {"O 2p": 91, "Zn 3d": 5, "the rest": 4}, "shares_of_the_lowest_empty_state_percent": {"In 5s": 39, "O 2p": 2, "the rest": 59}}, "structure": {"origin_choice": 2, "cell": {"a": 8.925}, "sites": [["Zn", "8a", 0.125, 0.125, 0.125], ["In", "16d", 0.5, 0.5, 0.5], ["O", "32e", 0.256, 0.256, 0.256]], "relaxed_in": "r²SCAN", "starting_structure": "a calculated one from the Materials Project"}, "ground_state": {"method": "r²SCAN", "program": "our DFT code", "energy_above_hull_meV_per_atom": 33, "magnetic_order": "none"}, "notes_on_the_results": {"notes": ["The rest of the states lies in shells that aren't named, such as most elements' outer s, or in no orbital, as between the atoms. At the conduction-band bottom it is so large that the named shells are a poor description. Most metals' empty p shells aren't projected on, so their neighbours' counts and shares take in part of that weight.", "The remaining notes are on the crystal's structure and ground state.", "Learned potentials relaxed some other structures of this formula and put them higher, and DFT didn't calculate them, so one may still be lower."]}, "run_times": {"this_property": ["Our DFT code, r²SCAN single point with density of states (14 atoms, 5×5×5 k-mesh, 11×11×11 k-mesh for the density of states): 7 s on 16 vCPUs (AMD EPYC)."]}}